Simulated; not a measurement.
{"formula": "Ag2CdSiTe2Se2", "space_group": "Fmm2", "property": "spin–orbit splittings at the band edges", "method": {"name": "r²SCAN with spin–orbit coupling", "program": "dft", "known_error": "In our tests on 11 semiconductors with no atom heavier than tellurium, r²SCAN's split-off energies were typically 5% under the measured ones (in Carrier and Wei, arXiv:cond-mat/0403409), while its gaps are usually too narrow, and its spin splittings have had only one test against measurement (Sakano et al., arXiv:1205.3005)."}, "notes": ["The bands, and so the gap, were made self-consistent with spin–orbit coupling, with no atom moved.", "Coordinates of k are in the reciprocal axes of the conventional cell.", "The remaining notes are on the crystal's structure and ground state.", "r²SCAN+rVV10 puts Cu's and Ag's filled d levels too high, so such a compound's gap is typically 0.6 to 1.1 eV too narrow, and can close."], "caution": "Some of these results are doubtful; see the notes after them.", "structure": {"cell": {"a": 8.439, "b": 8.712, "c": 12.215}, "sites": [["Ag", "8b", 0.25, 0.25, 0], ["Cd", "4a", 0, 0, 0.2311], ["Si", "4a", 0, 0, 0.7289], ["Te", "8c", 0, 0.2275, 0.8553], ["Se", "8d", 0.2205, 0, 0.6175]], "relaxed_in": "r²SCAN+rVV10", "starting_structure": "a calculated one from the Open Quantum Materials Database"}, "values": {"r²SCAN_gap_without_the_coupling_eV": 0.46, "r²SCAN_gap_with_the_coupling_eV": 0.44, "valence_top_at": "near k = (0.98, 0.01, 0.01)", "conduction_bottom_at": "near k = (0, 0.01, 0)", "valence_spin_splitting_meV": 10, "valence_spin_splitting_coefficient_α_eV_Å": 0.43, "conduction_spin_splitting_meV": 9, "conduction_spin_splitting_coefficient_α_eV_Å": 0.59}, "ground_state": {"method": "r²SCAN+rVV10", "program": "dft", "energy_above_hull_meV_per_atom": 70, "magnetic_order": "none"}, "notes_on_the_results": {"notes": ["r²SCAN's gap with the coupling, 0.44 eV, is well under HSE06's with spin–orbit coupling, 0.89, which can make the spin splittings many times too large.", "Without the coupling, neither edge is a threefold level that lies clear of the other bands, so no split-off energy is given.", "Spins at the valence edge: the band's two branches lie 10 meV apart. The edge lies 0.012 Å⁻¹ from the zone-boundary point k = (1, 0, 0), where time reversal makes them meet, and 2.6 meV higher than the band there. Near that point they part by 2αk, with a linear coefficient α of 0.43 eV Å along [1 0 0], 0.10 along [0 1 0], and next to nothing at right angles to both. The spins keep mostly to one axis, along [0 1 0]. Their component along it makes up 96% of their squared length, with each direction of k weighted by its splitting squared. Rashba's pattern makes up 70% of the spins' squared length, with the same weights.", "Spins at the conduction edge: the band's two branches lie 8.9 meV apart. The edge lies 0.008 Å⁻¹ from Γ, where time reversal makes them meet, and 2.2 meV lower than the band there. Near Γ they part by 2αk, with a linear coefficient α of 0.59 eV Å across [0 0 1] and next to nothing along it. The spins circle round the point at right angles to k, in Rashba's pattern. Their component along any one axis makes up at most 52% of their squared length, with each direction of k weighted by its splitting squared. Rashba's pattern makes up 100% of the spins' squared length, with the same weights."]}, "run_times": {"this_property": ["r²SCAN single point, 2 runs (8 atoms): 12 s (45 k-points) and 18 s (180 k-points) on 4 vCPUs (AMD EPYC).", "r²SCAN single point with band energies (8 atoms, 96 k-points, bands at 115 k-points): 15 s on 16 vCPUs (AMD EPYC).", "r²SCAN single point with band energies (8 atoms, 96 k-points, bands at 8 k-points): 12 s on 4 vCPUs (AMD EPYC).", "r²SCAN+SOC single point with band energies (8 atoms, 75 k-points, with a search for the band edges over many further k-points): 66 s on 16 vCPUs (AMD EPYC).", "Together these used 24 vCPU-minutes."]}}